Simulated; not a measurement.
{"step": "AlH2(acac)* → AlH2* + acac*", "abbreviations": {"acac": "acetylacetonate, C5H7O2"}, "face": "Co(0001)", "about": "Part of a network of reactions for the thermal atomic layer deposition of Co on itself. The slab was cut from the crystal at rev-vdW-DF2's lattice (a = 2.478, c = 4.003 Å), and is 6.0 Å thick, with its lowest 50% of atoms held. It's a magnet in rev-vdW-DF2, with up to 1.7 μB on an atom, and the learned potentials that proposed its structures take no spin. In rev-vdW-DF2's tests of this slab with Cl, CO and an adatom, a finer k-mesh than the energies' moved an energy of adsorption by up to 0.02 eV (1.2%), a wider cell (where the site was the same) by 0.01 eV (0.7%), and more held layers by 0.02 eV (0.9%), where the percentages are of those energies' mean size. r²SCAN+rVV10 makes the clean slab a stronger magnet than rev-vdW-DF2 does (1.80 μB an atom against 1.67), and can stand apart on it: counted from CH₄ and H₂, it puts a C atom 0.67 eV higher, against at most 0.13 on the pure metals without spin.", "method": "Plane-wave PAW DFT in our DFT code. rev-vdW-DF2 made the structures and vibrations, from starts that learned potentials proposed, and r²SCAN+rVV10, optB88-vdW and RPBE are single points on those structures. optB88-vdW is close kin to rev-vdW-DF2, so their agreement shows little, and RPBE has no dispersion, so it binds large fragments too weakly. A star marks what is adsorbed. Each fragment is alone in its cell on a clean face, where a film that grows is crowded and rough. Energies are electronic, with no zero-point energy unless they say so. The slab is Co64, with its lowest 32 atoms held, in a cell of 0.85 nm² by 22.5 Å, with a dipole correction. Its k-mesh is 2×2 shifted for structures and 3×3 shifted for energies, which are extrapolated from a Gaussian smearing of 0.2 eV. Each energy had a search for lower electronic states. rev-vdW-DF2's also tested for a magnet, and the other methods have spin only where it found one. Wavenumbers are with the slab held still, so by the reduced mass the stretch of a bond to one of its atoms is too low, by up to about half where that atom is much the lighter. Reactants and products are each at their lowest found, and apart, from runs that aren't among those timed here. Free molecules and solids were relaxed in rev-vdW-DF2 too, in cells and meshes of their own, and each method has one cutoff for them and the slab. Atoms count as bonded within 1.22 times the sum of their covalent radii plus 0.1 Å, and hollows of different stacking aren't told apart.", "search": "The learned potential PET-MAD began 64 scans, and refined the lowest. Another learned potential climbed from 32 copies of the lowest tops. DFT tried 4 of the lowest paths, and a lower one may exist. Moves between sites and conformers are taken to be faster than the step. One calculator jumped between all these structures, which is the likely cause of any warning on its trajectory's energy.", "known_errors": ["Against 15 barriers of small molecules on Ru, Rh, Ir and NiAl, derived from measurements (three are those of functionals that match molecular beams, one of them RPBE), the mean absolute error was 0.41 eV (46% of the mean size) in rev-vdW-DF2, 0.50 (55%) in r²SCAN+rVV10, 0.35 (39%) in optB88-vdW and 0.16 (18%) in RPBE. On average rev-vdW-DF2 put the 7 from the gas 0.56 eV (77%) too low, the 5 splittings on the surface 0.29 eV (31%) too low and the 3 recombinations 0.28 eV (22%) too high. In rev-vdW-DF2, 29 differences between them of over 0.2 eV (0.87 on average) were 58% off, and 86% had the right sign. So rev-vdW-DF2 missed our pass mark (0.2 eV and 25%, with differences under 50% off and 85% right in sign). RPBE met it. Trends between faces are barely tested. No measured case had a halogen, a precursor or a large ligand, or was on Mo or a silicide.", "In all 26 whole reactions that were checked against tabulated enthalpies (of metal halides, carbonyls and RuO₄), all four methods put the way from the gaseous precursor to the film too far uphill, by a mean 1.6 to 1.9 eV a molecule (47% to 57% of the mean size). Their spread doesn't show this error, and how it's shared among the steps is unknown.", "A random 162 steps were searched again on PET-MAD alone, about three times as hard and from another seed. In rev-vdW-DF2 its top was over 0.1 eV lower (about 14% of a typical barrier) in 24, and that much higher in 11. Only 10 of the lower ones were converged saddles that lead to the products, and those were at most 0.5 eV lower.", "As a test of the program alone, VASP made r²SCAN+rVV10 single points on the same structures for 1099 steps of smaller fragments without spin. Its barriers differed from our DFT code's by a mean 0.004 eV (0.6% of their mean size), and by at most 0.03."], "outcome": "On the lowest proposed path DFT couldn't converge this step's saddle, so the barrier is only an estimate, which may be too high or too low. The top is no stationary point: DFT relaxed it with its reacting coordinates held where PET-MAD's path was highest, and with springs on any other bond within the adsorbate that was about to part. Its distances from the slab were held too, as a first relaxation slid away from that point or was otherwise unsound. ", "in_rev-vdW-DF2": {"apart": {"AlH2(acac)*": "Al to 3 Co; C to 1 Co (×2); O to 1 Co; H to 1 Co (×2)", "acac*": "C to 1 Co (×2); O to 2 Co (×2); C to 2 Co"}, "at_the_top": {"bonds_to_the_slab_Å": {"Al1–Co(s)": [2.33], "C2–Co(s)": [2.33], "H4–Co(s)": [1.79], "C6–Co(s)": [2.0], "C8–Co(s)": [2.04, 2.16, 2.27], "C10–Co(s)": [1.96], "O15–Co(s)": [1.94], "H17–Co(s)": [1.59]}, "own_bonds_Å": {"C2–C6": 1.5, "Al1–O7": 1.76, "C6–O7": 1.35, "C6–C8": 1.5, "C8–C10": 1.49, "C10–C11": 1.51, "Al1–O15": 1.98, "C10–O15": 1.39, "Al1–H16": 1.59, "Al1–H17": 1.9}, "bader_charge_e": -0.54, "bader_charges_e": {"Al1": 2.31, "C2": -0.07, "C6": 0.52, "O7": -1.29, "C8": -0.28, "C10": 0.41, "C11": 0.03, "O15": -1.22}, "work_function_eV": {"clean": 5.21, "with_it": 4.71}, "d_band_centre_of_the_bonded_atoms_when_clean_eV": -1.39, "moment_of_the_cell_μB": {"clean": 106.89, "with_it": 104.06}, "largest_move_of_a_slab_atom_Å": 0.22, "wavenumbers_cm-1": "30 101 110 160 168 211 230 235 242 266 290 308 348 384 402 438 440 484 520 546 592 643 691 773 798 822 913 920 941 985 1000 1032 1130 1154 1207 1247 1291 1342 1363 1409 1416 1501 1524 1869 2468 2646 2883 2902 2982 3014 3018"}}, "notes": ["AlH2* has no energy, as it relaxed to AlH* + H*.", "In RPBE the reactant lies above the free molecule at this structure, so that method's rates here mean little.", "No barrier was sought between the gas and its adsorbed state."], "run_times": ["a search for a fragment's poses with the learned potential PET-MAD (81 atoms): 1,581 s on 16 vCPUs (Intel Xeon).", "a search for a step's saddles with the learned potential PET-MAD (81 atoms): 4,136 s on 16 vCPUs (AMD EPYC).", "rev-vdW-DF2 search for a saddle and its ends in our DFT code, with the learned potential PET-MAD choosing the steps (81 atoms): 2,730 s on 16 vCPUs (AMD EPYC).", "rev-vdW-DF2 relaxation of a slab in our DFT code (64 atoms): 82 s on 16 vCPUs (Intel Xeon).", "rev-vdW-DF2 single point on a slab in our DFT code, with a search for lower electronic states, 3 runs (64 to 81 atoms): 138 to 496 s each on 16 vCPUs (Intel Xeon).", "r²SCAN+rVV10 single point on a slab in our DFT code, with a search for lower electronic states, 2 runs (64 to 81 atoms): 241 to 807 s each on 16 vCPUs (AMD EPYC, Intel Xeon).", "optB88-vdW single point on a slab in our DFT code, with a search for lower electronic states, 2 runs (64 to 81 atoms): 277 to 372 s each on 16 vCPUs (Intel Xeon).", "RPBE single point on a slab in our DFT code, with a search for lower electronic states, 2 runs (64 to 81 atoms): 124 to 153 s each on 16 vCPUs (AMD EPYC).", "searches for saddles and their ends with a learned potential, and not DFT (81 atoms): 19 s on one shared H100.", "rev-vdW-DF2 relaxation of a held top in our DFT code, with the learned potential PET-MAD choosing the steps (81 atoms): 556 s on 16 vCPUs (Intel Xeon).", "rev-vdW-DF2 force constants of an adsorbate by finite differences in our DFT code, 3 runs (81 atoms): 812 to 1,000 s each on 16 vCPUs (AMD EPYC, Intel Xeon)."]}